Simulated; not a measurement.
{"formula": "AgScCr2O8·2H2O", "space_group": "P-1", "property": "dielectric response", "method": {"name": "r²SCAN perturbation theory, at 0 K", "program": "dft", "known_error": "In our tests against measurements, in r²SCAN, electronic permittivities under 5, in transition metals' compounds, were typically 10% off (4 crystals), and static ones under 20 were 4% off (85, mostly measured at room temperature), but no tested crystal was molecular or hydrogen-bonded."}, "notes": ["Harmonic stretches of bonds to H lie several per cent above the real ones.", "Any group that turns in the real crystal, and would add to the static permittivity, is held here in one orientation.", "The indices and the reflectance, at normal incidence, hold well below the gap and above the vibrations, and the polarisability is by Clausius and Mossotti's relation. A single permittivity is a mean over directions, and the single index and the reflectance follow from the mean electronic permittivity. The principal indices are listed lowest first, and the birefringence is their spread.", "Tensors have x along a and y in the plane of a and b, and a Born tensor is that of the atom at its site's listed position, with a row for each direction of the field. An element's sites are numbered in the structure's order.", "The listed frequencies are harmonic, at Γ and transverse, with each degenerate set given once. Stability away from Γ wasn't calculated.", "The remaining notes are on the crystal's structure and ground state.", "The gap in r²SCAN is typically 20 to 30% too narrow, by our tests."], "caution": "Some of these results are doubtful; see the notes after them.", "values": {"static_permittivity": 11.3, "electronic_permittivity": 4.07, "ionic_permittivity": 7.27, "refractive_index": 2.02, "principal_refractive_indices": [1.919, 2.012, 2.117], "birefringence": 0.198, "reflectance_below_the_gap": 0.114, "electronic_polarisability_Å3_per_formula_unit": 24.2, "static_permittivity_tensor": [[16.5, 0.76, -0.71], [0.76, 8.03, -0.74], [-0.71, -0.74, 9.52]], "electronic_permittivity_tensor": [[4.36, -0.2, 0.17], [-0.2, 4.07, 0.08], [0.17, 0.08, 3.78]], "born_charges_e": [{"site": "Ag", "mean": 1.27, "tensor": [[1.4, -0.02, 0.08], [-0.03, 1.42, 0.01], [0.03, -0.12, 0.99]]}, {"site": "Sc", "mean": 4.78, "tensor": [[6.13, -0.09, -0.45], [0.23, 3.03, 0.88], [0.69, -0.22, 5.17]]}, {"site": "Cr", "mean": 3.4, "tensor": [[4.12, 0.03, 0.14], [-0.12, 3.22, 0.06], [0.09, 0.4, 2.86]]}, {"site": "O1", "mean": -2.0, "tensor": [[-3.43, 0.74, 1.39], [0.97, -0.98, -0.42], [0.95, -0.05, -1.6]]}, {"site": "O2", "mean": -1.41, "tensor": [[-0.91, -0.02, 0.06], [-0.03, -1.56, 0.24], [-0.08, -0.03, -1.76]]}, {"site": "O3", "mean": -1.28, "tensor": [[-0.5, 0.05, -0.03], [-0.02, -2.61, 0.51], [-0.01, 0.09, -0.73]]}, {"site": "O4", "mean": -2.07, "tensor": [[-3.31, -0.66, -1.82], [-0.76, -0.88, -0.61], [-1.69, -0.38, -2.01]]}, {"site": "O5", "mean": -1.15, "tensor": [[-0.57, -0.11, 0.52], [-0.09, -0.54, 0.54], [0.3, 0.45, -2.35]]}, {"site": "H1", "mean": 0.74, "tensor": [[0.43, 0, 0.01], [-0.06, 0.78, -0.79], [0.04, -0.41, 1.01]]}, {"site": "H2", "mean": 0.75, "tensor": [[0.41, 0.01, -0.09], [0.01, 0.35, 0.02], [0.04, 0.1, 1.5]]}], "infrared_active_frequencies_cm-1": [59, 76, 96, 112, 116, 126, 154, 190, 201, 253, 288, 318, 336, 361, 383, 403, 427, 470, 626, 676, 786, 854, 935, 993, 1551, 3405, 3464], "permittivity_that_each_adds": [0.8, 0.27, 0.14, 0.34, 0.1, 0.27, 0.49, 0.17, 0.51, 1.4, 0.75, 0.34, 0.01, 0.05, 0.04, 0.16, 0.22, 0.08, 0.05, 0.22, 0.4, 0.25, 0.07, 0.08, 0.0, 0.02, 0.04], "other_optical_frequencies_cm-1": [68, 101, 122, 136, 162, 180, 201, 230, 341, 357, 390, 401, 421, 441, 541, 625, 682, 796, 907, 926, 990, 1547, 3416, 3461], "highest_polar_longitudinal_frequency_cm-1": 3527}, "structure": {"cell": {"a": 5.585, "b": 6.04, "c": 7.32, "alpha": 110.95, "beta": 90.16, "gamma": 117.43}, "sites": [["Ag", "1a", 0, 0, 0], ["Sc", "1b", 0, 0, 0.5], ["Cr", "2i", 0.3647, 0.7627, 0.1825], ["O", "2i", 0.1744, 0.9201, 0.2474], ["O", "2i", 0.2196, 0.4201, 0.5613], ["O", "2i", 0.2153, 0.4786, 0.2118], ["O", "2i", 0.319, 0.0367, 0.6759], ["O", "2i", 0.3883, 0.7025, 0.9539], ["H", "2i", 0.2415, 0.493, 0.459], ["H", "2i", 0.2938, 0.5633, 0.697]], "relaxed_in": "r²SCAN", "starting_structure": "a measured one from the Crystallography Open Database"}, "ground_state": {"method": "r²SCAN", "program": "dft", "energy_above_hull_meV_per_atom": 0, "magnetic_order": "none"}, "notes_on_the_results": {"notes": ["The k-mesh may be coarse for the vibrations. It wasn't refined further, since a small error in their forces would change the static permittivity by under 4%.", "Of the 7.27 that the ions add to the mean permittivity, 1.40 comes from the vibration at 253 cm⁻¹ (kinetic energy 62% Sc and 34% O), 0.80 from that at 59 cm⁻¹ (74% Ag and 15% O) and 0.75 from that at 288 cm⁻¹ (50% Sc, 30% O and 14% Cr). The polar vibrations' mean frequency, weighted by what each adds and taken over inverse squares, is 131 cm⁻¹.", "The lowest optical vibration's kinetic energy is 74% Ag and 15% O, and the highest one's 92% H.", "The structure's symmetry forbids piezoelectricity."]}, "run_times": {"this_property": ["r²SCAN DFPT Γ-point phonons, permittivity and Born charges with their ground state (18 atoms, 80 k-points, further k-points of its own for the field's response): 53 s on 16 vCPUs (AMD EPYC)."]}}